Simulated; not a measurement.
{"property": "core-level binding energies and their shifts (XPS)", "surface": "bare cubic TaN(100), distorted", "species": "MoOCl4 (tetrachlorooxomolybdenum), after a reaction on the surface. It is split into Cl4Mo (bonded to the surface's N and Ta) and O (bonded to the surface's Ta). Within the adsorbate 1 Mo–O bond opened.", "structure_from": "r²SCAN+rVV10 in our DFT code relaxed it, after a search with a learned potential. That search was for the whole adsorbate and met this product on the way, so other products may lie lower, and the barrier to it wasn't calculated. In that functional it lies at -7.76 eV from the clean slab and the free adsorbate.", "series": ["Core levels of the products of the adsorption of compounds of Mo on bare cubic TaN(100), distorted, changing the ligands", "Core levels of the products of the adsorption of MoOCl4 on the bare (100) faces of cubic nitrides and carbides, changing the compound"], "slab": "The slab was cut from the bulk crystal, with 3 atomic layers. The lowest is held at the bulk's places. The best arrangements from annealing with the learned potential PET-MAD-S were at most 0.01 eV lower in DFT. Here its cell has 48 Ta, 48 N, Mo, O and 4 Cl in all, on 1.54 nm², which makes 0.65 of the added species per nm². Real cubic TaN has vacancies. This perfect, thin slab distorts, which lifts one top N in four and lowers the energy by about 0.17 eV for each top Ta. That pattern is this cell's, not a measured one, and an adsorbate can change it. The clean face is metastable, as a rearranged form of a slab of 64 atoms lies about 0.9 eV lower in r²SCAN+rVV10.", "definition": "A binding energy is the energy that takes one electron out of that atom's core shell, with the other electrons relaxed and the nuclei held, as in the main line of an X-ray photoelectron spectrum (XPS). It counts from the Fermi level. For a shift from a gas, the clean face's work function is added. A shift is this line less the other, so that a positive one is a higher binding energy. Its initial-state part is the change in the depth of the shell's Kohn–Sham level without a hole, and its final-state part is the rest, which is negative where the hole is better screened. Satellites, multiplets and vibrations are left out.", "method": "Plane-wave PAW DFT in VASP 6.6.1, in r²SCAN, RPBE and PBEsol, all on that one structure, with a cutoff of 450 eV, real-space projectors, Gaussian smearing of 0.15 eV, a Γ-centred 3×3 mesh, and the Coulomb kernel cut off across the vacuum. The PAW files are Ta_pv, N_GW, Mo_sv, O and Cl_GW. Each energy is the difference of two self-consistent total energies, with and without the hole (ΔSCF). The hole is spherical and has no spin, and the rest of the core is frozen. The runs have no spin. The electron goes to the Fermi level. Our own classical correction, for a charge and its mirror image with the calculated dipole, takes out the repulsion of the hole's periodic images. Charges are Bader's, from critic2, and count the hole's own. They're only a rough guide to a shift, since a hole makes its atom's basin swell, and the border between two atoms of one element moves easily. So a species' gain of Bader electrons overstates what the hole draws from the slab, most of all where its atom is bonded to the surface. A bond here is a distance within about 0.4 Å of the sum of two covalent radii.", "scale": "The calculation gives only differences, so each functional is made to match one measured line of each element, which no shift depends on: Mo 3d5/2 at 227.9 eV from the Fermi level in molybdenum (as given by the X-Ray Data Booklet); Cl 2p3/2 at 207.39 eV in HCl gas (as given by Beach, 1985); O 1s at 539.9 eV in H2O gas (as given by Ozaki et al., 2016); Ta 4f7/2 at 21.6 eV from the Fermi level in tantalum (as given by the X-Ray Data Booklet); N 1s at 405.52 eV in NH3 gas (as given by Jana and Herbert, 2023).", "known_errors": "Our lab check was on faces of metals, clean and with atoms or small molecules. r²SCAN missed 19 measured shifts of the substrate's own top atoms by 0.07 eV on average, or 20% of their mean size (RPBE by 0.06 eV and PBEsol by 0.06 eV), and by 0.1 at most, and had the right sign in 15 of the 15 of 0.2 eV or more. It missed 34 binding energies by 0.20 eV on average, or 0.05% (RPBE by 0.26 eV and PBEsol by 0.27 eV), and by 0.7 at most. In a change of those from one species or surface to another it missed by 0.29 eV, or 23% of the changes' mean size. That met our own marks. It had no case like this one, with such a species on this sort of substrate, so these values' errors may be larger. A transition metal's own line in a compound is less sure: r²SCAN missed 6 measured shifts of Ti, Cr, Fe and Co between gases by 0.45 eV on average, or 18% (HSE06 by 0.30 eV). The scale of Mo and Ta is set in a metallic crystal, and carries over to other materials less well. On such scales r²SCAN's binding energies of gases were off from measurements by -0.1 to +0.1 eV for Sn, -1.2 to -0.3 eV for Ti, -1.1 to -0.3 eV for Cr, +0.3 to +0.4 eV for Fe and +0.2 to +0.9 eV for Co (at most 0.3%), and no other element was tested. A distance between such a line and another element's has that error too, and shifts between like compounds should be surer. On the molecules by which we chose the PAW files, r²SCAN's shifts differed on average from those of all-electron PySCF, whose whole core relaxes, by 0.17 eV for Mo (3%; 4 molecules; 0.04 eV in the final-state part alone), 0.09 eV for Cl (3%; 7 molecules; 0.03 eV in the final-state part alone), 0.03 eV for O (2%; 8 molecules; 0.05 eV in the final-state part alone), 0.19 eV for Ta (6%; 3 molecules; 0.07 eV in the final-state part alone) and 0.04 eV for N (1%; 8 molecules; 0.02 eV in the final-state part alone). In tests on Al, Cu or Ru, a line moved by 0.02 eV on average and 0.07 at most with the holes twice as far apart, at the same coverage (6 holes, in PBEsol); by 0.01 eV on average and 0.02 at most with a finer k-mesh (6 holes, in PBEsol); by 0.04 eV on average and 0.14 at most with a cutoff of 600 eV and exact projectors (6 holes, in r²SCAN). At the top of a tall species the holes' distance moved one by 0.11 eV. No thicker slab of a metal was tested. No shift of a surface species from a free molecule was checked against measurements, and such a one also has the error of the face's vacuum level. The lines are for this coverage, and include the field of the species in the other cells. In three PBEsol tests outside metals, a quarter of the coverage moved a line by 0.14 to 0.37 eV, or 14 to 27% of the species' change to the vacuum level. A line also depends on its structure: bonds 0.02 Å shorter moved one molecule's Hf 4f by 0.22 eV.", "substrate": {"about": "Its own lines are of a hole in a supercell of 128 atoms of the bulk crystal, at the slab's calculated lattice. The scales' crystals have lattices of their own, so even a pure metal's line can differ a little from the one that sets its scale.", "doubt": "Ta's levels in the clean slab's middle lie 0.8 eV higher than the bulk's, from the Fermi level in r²SCAN. So the slab is probably too thin, or too distorted, and its lines and shifts may be off by as much.", "binding_energy_eV": {"Ta 4f7/2": {"r²SCAN": 24.02, "RPBE": 23.92, "PBEsol": 23.89}, "N 1s": {"r²SCAN": 398.42, "RPBE": 398.45, "PBEsol": 398.64}}, "clean_face's_work_function_eV": {"r²SCAN": 3.28, "RPBE": 3.18, "PBEsol": 3.49}, "work_function_with_the_species_in_r²SCAN_eV": 4.84}, "lines": [{"line": "Mo 3d5/2", "atom": "Mo1", "which_is": "Mo in Cl4MoO, bonded to O and 4 Cl, and to N and 2 Ta of the surface", "atoms_like_it_with_itself": 1, "bond_lengths_ang": {"O": [2.13], "Cl": [2.38, 2.43, 2.47, 2.53], "surface N": [2.19], "surface Ta": [2.73, 2.74]}, "height_over_the_clean_face's_outermost_heavy_atom_ang": 1.5, "binding_energy_eV": {"r²SCAN": 228.43, "RPBE": 228.42, "PBEsol": 228.45}, "shifts": [{"from": "free MoOCl4's Mo bonded to O and 4 Cl", "eV": {"r²SCAN": -8.37, "RPBE": -7.96, "PBEsol": -7.59}, "initial-state_part_in_r²SCAN_eV": -4.89, "final-state_part_in_r²SCAN_eV": -3.48}], "in_r²SCAN": {"bader_charge_without_and_with_the_hole_e": [1.38, 1.02], "species'_gain_of_bader_electrons_with_the_hole": 1.17, "correction_for_the_hole's_images_already_included_eV": 0.0}}, {"line": "Cl 2p3/2", "atom": "Cl2", "which_is": "Cl in Cl4MoO, bonded to Mo, and to Ta of the surface", "atoms_like_it_with_itself": 3, "bond_lengths_ang": {"Mo": [2.47], "surface Ta": [2.4]}, "height_over_the_clean_face's_outermost_heavy_atom_ang": 1.9, "binding_energy_eV": {"r²SCAN": 199.16, "RPBE": 199.21, "PBEsol": 199.23}, "shifts": [{"from": "free MoOCl4's Cl bonded to Mo", "eV": {"r²SCAN": -3.35, "RPBE": -3.29, "PBEsol": -3.09}, "initial-state_part_in_r²SCAN_eV": -1.33, "final-state_part_in_r²SCAN_eV": -2.02}], "in_r²SCAN": {"bader_charge_without_and_with_the_hole_e": [-0.57, -0.03], "species'_gain_of_bader_electrons_with_the_hole": 0.65, "range_of_the_like_atoms'_initial-state_shifts_from_this_one_eV": [-0.32, 0.15], "correction_for_the_hole's_images_already_included_eV": -0.01}}, {"line": "O 1s", "atom": "O3", "which_is": "O in Cl4MoO, bonded to Mo, and to Ta of the surface", "atoms_like_it_with_itself": 1, "bond_lengths_ang": {"Mo": [2.13], "surface Ta": [1.79]}, "height_over_the_clean_face's_outermost_heavy_atom_ang": 1.5, "binding_energy_eV": {"r²SCAN": 530.26, "RPBE": 530.24, "PBEsol": 530.41}, "shifts": [{"from": "free MoOCl4's O bonded to Mo", "eV": {"r²SCAN": -5.58, "RPBE": -5.5, "PBEsol": -5.21}, "initial-state_part_in_r²SCAN_eV": -3.42, "final-state_part_in_r²SCAN_eV": -2.16}], "in_r²SCAN": {"bader_charge_without_and_with_the_hole_e": [-1.01, -0.68], "species'_gain_of_bader_electrons_with_the_hole": 0.8, "correction_for_the_hole's_images_already_included_eV": 0.0}}, {"line": "Cl 2p3/2", "atom": "Cl4", "which_is": "Cl in Cl4MoO, bonded to Mo", "atoms_like_it_with_itself": 1, "bond_lengths_ang": {"Mo": [2.38]}, "height_over_the_clean_face's_outermost_heavy_atom_ang": 3.9, "binding_energy_eV": {"r²SCAN": 197.25, "RPBE": 197.37, "PBEsol": 197.4}, "shifts": [{"from": "free MoOCl4's Cl bonded to Mo", "eV": {"r²SCAN": -5.26, "RPBE": -5.13, "PBEsol": -4.93}, "initial-state_part_in_r²SCAN_eV": -3.69, "final-state_part_in_r²SCAN_eV": -1.57}], "in_r²SCAN": {"bader_charge_without_and_with_the_hole_e": [-0.59, 0.03], "species'_gain_of_bader_electrons_with_the_hole": 0.76, "correction_for_the_hole's_images_already_included_eV": -0.11}}, {"line": "Ta 4f7/2", "atom": "Ta5", "which_is": "surface Ta bonded to 5 N, and to Cl and Mo of the species", "atoms_like_it_with_itself": 2, "bond_lengths_ang": {"N": [2.22, 2.23, 2.24, 2.3, 2.32], "species Cl": [2.4], "species Mo": [2.73]}, "height_over_the_clean_face's_outermost_heavy_atom_ang": -0.5, "binding_energy_eV": {"r²SCAN": 24.09, "RPBE": 23.94, "PBEsol": 23.9}, "shifts": [{"from": "the substrate's own line", "eV": {"r²SCAN": 0.07, "RPBE": 0.02, "PBEsol": 0.0}, "initial-state_part_in_r²SCAN_eV": -0.06, "final-state_part_in_r²SCAN_eV": 0.13}], "in_r²SCAN": {"bader_charge_without_and_with_the_hole_e": [1.92, 1.43], "range_of_the_like_atoms'_initial-state_shifts_from_this_one_eV": [0.0, 0.07], "correction_for_the_hole's_images_already_included_eV": 0.0}}, {"line": "N 1s", "atom": "N6", "which_is": "surface N bonded to 5 Ta, and to Mo of the species", "atoms_like_it_with_itself": 1, "bond_lengths_ang": {"Ta": [2.17, 2.2, 2.23, 2.24, 2.25], "species Mo": [2.19]}, "height_over_the_clean_face's_outermost_heavy_atom_ang": -0.6, "binding_energy_eV": {"r²SCAN": 398.08, "RPBE": 398.13, "PBEsol": 398.33}, "shifts": [{"from": "the substrate's own line", "eV": {"r²SCAN": -0.34, "RPBE": -0.32, "PBEsol": -0.31}, "initial-state_part_in_r²SCAN_eV": -0.43, "final-state_part_in_r²SCAN_eV": 0.09}], "in_r²SCAN": {"bader_charge_without_and_with_the_hole_e": [-1.74, -1.45], "correction_for_the_hole's_images_already_included_eV": 0.0}}, {"line": "Ta 4f7/2", "atom": "Ta7", "which_is": "surface Ta bonded to 5 N, and to O of the species", "atoms_like_it_with_itself": 1, "bond_lengths_ang": {"N": [2.15, 2.17, 2.21, 2.22, 2.48], "species O": [1.79]}, "height_over_the_clean_face's_outermost_heavy_atom_ang": -0.3, "binding_energy_eV": {"r²SCAN": 24.87, "RPBE": 24.59, "PBEsol": 24.53}, "shifts": [{"from": "the substrate's own line", "eV": {"r²SCAN": 0.85, "RPBE": 0.68, "PBEsol": 0.63}, "initial-state_part_in_r²SCAN_eV": 0.52, "final-state_part_in_r²SCAN_eV": 0.33}], "in_r²SCAN": {"bader_charge_without_and_with_the_hole_e": [2.44, 2.01], "correction_for_the_hole's_images_already_included_eV": 0.0}}, {"line": "Ta 4f7/2", "atom": "Ta8", "which_is": "surface Ta bonded to 5 N, and to Cl of the species", "atoms_like_it_with_itself": 1, "bond_lengths_ang": {"N": [2.13, 2.2, 2.22, 2.25, 2.3], "species Cl": [2.45]}, "height_over_the_clean_face's_outermost_heavy_atom_ang": -0.7, "binding_energy_eV": {"r²SCAN": 24.02, "RPBE": 23.87, "PBEsol": 23.83}, "shifts": [{"from": "the substrate's own line", "eV": {"r²SCAN": 0.0, "RPBE": -0.05, "PBEsol": -0.06}, "initial-state_part_in_r²SCAN_eV": -0.13, "final-state_part_in_r²SCAN_eV": 0.13}], "in_r²SCAN": {"bader_charge_without_and_with_the_hole_e": [1.94, 1.44], "correction_for_the_hole's_images_already_included_eV": 0.0}}], "agreement_of_the_functionals": {"shifts_whose_sign_they_agree_on": 6, "shifts_whose_sign_they_disagree_on": 0, "other_shifts_within_0.1_eV_of_zero_in_one_or_more": 2, "their_mean_span": "0.26 eV, or 9% of the shifts' mean size"}, "clean_face's_top_atoms'_binding_energies_in_r²SCAN_eV": ["N bonded to 5 Ta, 0.0 Å deep: 397.65", "Ta bonded to 5 N, 0.7 Å deep: 23.85", "N bonded to 5 Ta, 0.6 Å deep: 397.33"], "structure": {"about": "In Å, with z along the outward normal. The atoms with lines are numbered, and the rest of the species and the slab's nearest atoms follow.", "cell_ang": [[12.409, 0.0, 0.0], [0.0, 12.409, 0.0], [0.0, 0.0, 19.0]], "atoms": ["Mo1 0.00 0.00 0.00", "Cl2 -1.75 -1.70 0.41", "O3 1.63 1.38 -0.03", "Cl4 0.20 0.07 2.37", "Ta5 -1.25 1.39 -1.99", "N6 0.42 -0.08 -2.15", "Ta7 1.86 1.51 -1.81", "Ta8 1.91 -1.78 -2.21", "Cl 1.84 -1.71 0.24", "Cl -1.69 1.71 0.35", "N 3.42 -3.27 -2.02", "N 3.35 3.03 -2.08", "Ta -1.24 -1.50 -1.93", "N 0.23 -3.18 -1.97", "N 3.42 -0.04 -2.12", "N 1.81 -1.42 -4.40", "N 0.26 3.02 -2.05", "Ta 0.10 -0.03 -4.36", "N -2.93 -0.07 -2.13", "N -1.28 1.68 -4.27", "N -2.85 3.06 -2.14", "N 1.82 1.34 -4.28", "Ta 3.21 -3.13 -4.25", "Ta 0.44 -3.14 -4.22", "Ta -2.62 -0.06 -4.30", "Ta 1.72 -4.84 -2.21", "N -2.85 -3.19 -2.13", "Ta 3.54 -0.07 -4.28", "Ta 5.07 -1.70 -2.22", "N -1.27 -1.78 -4.26", "Ta 1.71 4.67 -2.25", "Ta 3.17 3.03 -4.32", "Ta 5.08 1.54 -2.24", "Ta -4.49 1.59 -2.22"]}, "run_times": ["the ground state of a slab in VASP, in PBEsol and then RPBE and then r²SCAN (102 atoms): 2,494 s on 16 vCPUs (Intel Xeon).", "a core hole of a slab in VASP, in PBEsol and then RPBE and then r²SCAN, 8 runs (102 atoms): 1,914 to 3,584 s each on 16 vCPUs (AMD EPYC, Intel Xeon)."]}